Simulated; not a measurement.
{"formula": "ZrPtZn5", "space_group": "P4/mmm", "property": "relaxed structure and formation energy", "method": {"name": "r²SCAN", "program": "dft", "known_error": "On alloys and other crystals with few anions or none in our tests, it missed measured formation enthalpies by 0.05 eV per atom and volumes by 1.5% on average. Its competing phases and elements may have used any of our builds. Put on one zero, their energies agreed within 0.13 meV per atom in nine of ten, but about one magnetic run in fifty ended in another state."}, "notes": ["The values with spin–orbit coupling rest on a further run, with no atom moved. All the others leave it out.", "The hull is built from a list of measured and predicted phases of these elements, in the same method. Most of those were relaxed by a learned potential and then loosely by DFT, which in a few left the potential's cell as it was.", "In our tests the cohesive energies of 22 transition metals missed by 0.4 eV per atom on average, and a compound carries its elements' errors in proportion.", "The states at the Fermi level are averaged over about 0.1 eV.", "A label such as Zn1 counts that element's sites, in the structure's order.", "The formation energy is relative to ω-Zr (lower in r²SCAN than its usual form), fcc Pt and hcp Zn.", "Our list of phases has no other structure of this formula, so none was compared."], "values": {"formation_energy_eV_per_atom": -0.415, "energy_above_hull_meV_per_atom": 25, "cohesive_energy_eV_per_atom": 3.09, "band_gap_eV": 0.0, "states_at_fermi_level_per_eV_per_atom": 0.3, "unenhanced_sommerfeld_coefficient_mJ_per_K2_per_mol_of_atoms": 0.71, "density_g_per_cm3": 8.74, "volume_Å3_per_atom": 16.65, "magnetic_order": "none", "formation_energy_with_spin_orbit_eV_per_atom": -0.411, "band_gap_with_spin_orbit_eV": 0.0, "states_at_fermi_level_with_spin_orbit_per_eV_per_atom": 0.3, "dimensions_of_bonding": 3, "is_polar": false, "nearest_neighbours_Å": {"Pt–Zn": 2.54, "Zn–Zn": 2.72, "Zr–Zn": 2.8}, "neighbours": {"Zr": "12 Zn (8 at 2.80 and 4 at 3.04 Å) and 2 Pt at 3.16 Å", "Pt": "8 Zn at 2.54 Å and 2 Zr at 3.16 Å", "Zn1": "8 Zn at 2.80 Å and 4 Zr at 3.04 Å [cuboctahedron]", "Zn2": "2 Pt at 2.54 Å, 7 Zn (1 at 2.72, 2 at 2.80 and 4 at 3.04 Å) and 2 Zr at 2.80 Å"}, "lowest_mixture_of_other_formulas": [{"formula": "Zr5Zn39", "space_group": "C2/m", "share_of_atoms": 0.409, "formation_energy_eV_per_atom": -0.203, "structure_is_from": "the Materials Project"}, {"formula": "Pt2Zn11", "space_group": "I-43m", "share_of_atoms": 0.302, "formation_energy_eV_per_atom": -0.306, "structure_is_by_analogy": true}, {"formula": "ZrPtZn", "space_group": "Cmcm", "share_of_atoms": 0.289, "formation_energy_eV_per_atom": -0.914, "structure_is_from": "Alexandria"}], "energy_above_that_mixture_meV_per_atom": 25}, "structure": {"cell": {"a": 4.293, "c": 6.323}, "sites": [["Zr", "1a", 0, 0, 0], ["Pt", "1b", 0, 0, 0.5], ["Zn", "1c", 0.5, 0.5, 0], ["Zn", "4i", 0, 0.5, 0.285]], "relaxed_in": "r²SCAN", "before_relaxation": {"source": "a calculated one from the Alexandria database", "space_group": "P4/mmm", "cell": {"a": 4.347, "c": 6.368}, "sites": [["Zr", "1a", 0, 0, 0], ["Pt", "1b", 0, 0, 0.5], ["Zn", "1c", 0.5, 0.5, 0], ["Zn", "4i", 0, 0.5, 0.2835]]}}, "notes_on_the_results": {"notes": ["DFT reaches this structure both by itself and after a learned potential has taken the relaxation's first steps. No distortion of lower symmetry was looked for, except any that an order of spins or orbitals brings, so the crystal may be unstable against one.", "No lower state came from starting with parallel or opposed spins."]}, "run_times": {"relaxation_and_ground_state": ["The learned potential PET-MAD, first guess at the structure, which DFT may not use (7 atoms): 16 s on 4 vCPUs (AMD EPYC).", "r²SCAN single point, 11 runs: from 5 s (7 atoms, 256 k-points, light settings) to 23 s (14 atoms, 128 k-points, spin-polarised, light settings) on 4 vCPUs, summing to 2.0 min.", "r²SCAN relaxation (7 atoms, 384 k-points, 6 steps): 4 s on one H100 GPU.", "r²SCAN relaxation, 3 runs (7 atoms): from 5 s (108 k-points, 5 steps) to 23 s (720 k-points, 5 steps) on 4 vCPUs (Intel Xeon 6975P-C), summing to 38 s.", "r²SCAN single point with band energies (7 atoms, 392 k-points, bands at 186 k-points): 16 s on 4 vCPUs (Intel Xeon 6975P-C).", "r²SCAN single point with density of states (7 atoms, 245 k-points, 1,960-point k-mesh for the density of states): 15 s on 4 vCPUs (Intel Xeon Platinum 8488C).", "r²SCAN+SOC single point with density of states (7 atoms, 245 k-points, 1,960-point k-mesh for the density of states): 84 s on 4 vCPUs (Intel Xeon Platinum 8488C).", "Together these used 19 vCPU-minutes and 4 s of an H100."]}}